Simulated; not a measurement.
{"formula": "K2CeAg2Se4", "space_group": "C2/m", "property": "spin–orbit splittings at the band edges", "method": {"name": "r²SCAN with spin–orbit coupling", "program": "dft", "known_error": "In our tests on 11 semiconductors with no atom heavier than tellurium, r²SCAN's split-off energies were typically 5% under the measured ones (in Carrier and Wei, arXiv:cond-mat/0403409), while its gaps are usually too narrow, and its spin splittings have had only one test against measurement (Sakano et al., arXiv:1205.3005)."}, "notes": ["The bands, and so the gap, were made self-consistent with spin–orbit coupling, with no atom moved.", "The crystal has an inversion, which with time reversal keeps every level twofold, so no band's spins are split.", "Coordinates of k are in the reciprocal axes of the conventional cell.", "The remaining notes are on the crystal's structure and ground state.", "r²SCAN leaves the 4f electron of trivalent Ce at the Fermi level, which can make an insulator a metal. A partly filled 4f shell has several states in r²SCAN, and a calculation can end in one that is up to 0.1 eV per atom above the lowest.", "r²SCAN+rVV10 puts Cu's and Ag's filled d levels too high, so such a compound's gap is typically 0.6 to 1.1 eV too narrow, and can close."], "caution": "The crystal's structure or ground state is in some doubt; see the notes after the results.", "structure": {"cell": {"a": 15.303, "b": 4.236, "c": 7.865, "beta": 110.47}, "sites": [["K", "4i", 0.1346, 0, 0.5714], ["Ag", "4i", 0.318, 0, 0.0139], ["Ce", "2a", 0, 0, 0], ["Se", "4i", 0.1968, 0, 0.2046], ["Se", "4i", 0.4901, 0, 0.2447]], "relaxed_in": "r²SCAN+rVV10", "starting_structure": "a calculated one from the Alexandria database"}, "values": {"r²SCAN_gap_without_the_coupling_eV": 0.39, "r²SCAN_gap_with_the_coupling_eV": 0.27, "valence_top_at": "Γ", "conduction_bottom_at": "zone-boundary point k = (0.5, 0.5, 0)", "valence_spin_splitting_meV": 0, "valence_spin_splitting_coefficient_α_eV_Å": 0, "conduction_spin_splitting_meV": 0, "conduction_spin_splitting_coefficient_α_eV_Å": 0}, "ground_state": {"method": "r²SCAN+rVV10", "program": "dft", "energy_above_hull_meV_per_atom": 0, "magnetic_order": "none"}, "notes_on_the_results": {"notes": ["Without the coupling, neither edge is a threefold level that lies clear of the other bands, so no split-off energy is given.", "The remaining notes are on the crystal's structure and ground state.", "Its Ce comes out tetravalent, with no moment, which is doubtful in a compound without N, O, F or Cl: in our tests Ce was trivalent in all 30 such compounds that had a gap and a measured structure, though most of their formulas ask for that. So the real crystal, if it exists, may have moments on Ce, and then a narrower gap or none, whatever the method's usual error."]}, "run_times": {"this_property": ["r²SCAN single point, 2 runs (9 atoms): 12 s (48 k-points) and 33 s (200 k-points) on 4 vCPUs (Intel Xeon).", "r²SCAN single point with band energies (9 atoms, 108 k-points, bands at 179 k-points): 7 s on 16 vCPUs (AMD EPYC).", "r²SCAN single point with band energies (9 atoms, 108 k-points, bands at 27 k-points): 31 s on 4 vCPUs (Intel Xeon).", "r²SCAN+SOC single point with band energies (9 atoms, 80 k-points, with a search for the band edges over many further k-points): 12 s on 16 vCPUs (AMD EPYC).", "Together these used 10 vCPU-minutes."]}}